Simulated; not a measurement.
{"formula": "MnGeF6", "space_group": "Fm-3m", "property": "band gap and magnetic moments under pressure", "method": {"name": "r²SCAN+U (U = 1.7 eV on Mn), from cells of slightly less and more volume with the shape and atoms relaxed, at 0 K", "program": "dft", "known_error": "In our tests of r²SCAN on nine mostly stiff crystals without moments, the gap's dE/d ln V was on average 1.0 eV from the measured one and its dE/dP 7 meV per GPa, though a soft crystal's error per GPa can be many times that, and those tests say nothing of a magnet's slopes."}, "notes": ["The remaining notes are on the crystal's structure and ground state.", "In our tests on five chlorides and bromides, the gap in r²SCAN with a U was up to 1.5 eV too narrow. We have tested no fluoride, whose gap may be several eV too narrow.", "r²SCAN+U can choose the wrong magnetic order, or give one to a crystal that really has none."], "caution": "Some of these results are doubtful; see the notes after them.", "values": {"gap_slope_with_pressure_meV_per_GPa": -41.7, "gap_slope_with_log_volume_eV": 3.51, "least_direct_gap_slope_with_log_volume_eV": 3.51, "log_moment_slope_with_log_volume": 0.03, "hydrostatic_bulk_modulus_GPa": 84.2}, "structure": {"cell": {"a": 7.803}, "sites": [["Mn", "4a", 0, 0, 0], ["Ge", "4b", 0.5, 0.5, 0.5], ["F", "24e", 0.2696, 0, 0]], "relaxed_in": "r²SCAN+U (U = 1.7 eV on Mn)", "starting_structure": "a calculated one, made by putting other elements into a structure from the Materials Project or the Crystallography Open Database and relaxing it with the learned potential PET-OMat"}, "ground_state": {"method": "r²SCAN+U", "program": "dft", "energy_above_hull_meV_per_atom": 17, "band_gap_eV": 3.87, "magnetic_order": "antiferromagnetic"}, "notes_on_the_results": {"notes": ["With 2% less and more volume (steps of 0.02 in ln V), and the shape and atoms relaxed, in the same magnetic order, the pressure changes by +1.77 and −1.59 GPa, which is a bulk modulus of 84.2 GPa.", "The r²SCAN+U gap changes by −69 meV when squeezed and by +71 meV when stretched, so dE/d ln V is 3.51 eV and dE/dP is −41.7 meV per GPa.", "The gap stays direct, so the least direct gap has nearly the same slope.", "The integral of the spin density's size, which is 0.62 μB per atom, changes by −0.05% when squeezed and by +0.05% when stretched, so d ln m/d ln V is 0.03.", "Its elastic constants didn't settle whether the structure is mechanically stable, and these results are for it with its symmetry kept.", "The remaining notes are on the crystal's structure and ground state.", "The crystal lies 17 meV per atom above another structure of this formula, one built by analogy with a form of MnSnF₆, in space group R-3."]}, "run_times": {"this_property": ["r²SCAN+U relaxation in a fixed cell, 5 runs (16 atoms, 150 k-points, spin-polarised): from 9 s (1 step) to 17 s (3 steps) on 16 vCPUs (AMD EPYC), summing to 68 s.", "r²SCAN+U single point with band energies, 3 runs (16 atoms, 150 k-points, spin-polarised): from 10 s (bands at 26 k-points) to 12 s (bands at 30 k-points) on 16 vCPUs (AMD EPYC), summing to 32 s.", "Together these used 27 vCPU-minutes."]}}